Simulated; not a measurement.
{"formula": "La3MnNi8", "space_group": "R3m", "property": "relaxed structure and formation energy", "method": {"name": "r²SCAN", "program": "dft", "known_error": "On magnetic metals in our tests, it missed measured formation enthalpies by 0.08 eV per atom and volumes by 2% on average. Its competing phases and elements may have used any of our builds. Put on one zero, their energies agreed within 0.13 meV per atom in nine of ten, but about one magnetic run in fifty ended in another state."}, "notes": ["A learned potential took the relaxation's first steps, and DFT finished it. No distortion of lower symmetry was looked for, except any that an order of spins or orbitals brings, so the crystal may be unstable against one.", "The hull is built from a list of measured and predicted phases of these elements, in the same method. Most of those were relaxed by a learned potential and then loosely by DFT, which in a few left the potential's cell as it was.", "In our tests the cohesive energies of 22 transition metals missed by 0.4 eV per atom on average, and a compound carries its elements' errors in proportion.", "The states at the Fermi level are averaged over about 0.1 eV.", "A label such as La1 counts that element's sites, in the structure's order.", "Our list of phases has no other structure of this formula, so none was compared.", "r²SCAN can give a metal moments that are too large, or that the real one lacks, and can choose the wrong order."], "structure": {"cell": {"a": 5.043, "c": 25.009}, "sites": [["La", "3a", 0, 0, 0], ["La", "3a", 0, 0, 0.1275], ["La", "3a", 0, 0, 0.5121], ["Mn", "3a", 0, 0, 0.6337], ["Ni", "3a", 0, 0, 0.3161], ["Ni", "3a", 0, 0, 0.8173], ["Ni", "9b", 0.1672, 0.8328, 0.9036], ["Ni", "9b", 0.1693, 0.8307, 0.3971]], "relaxed_in": "r²SCAN", "before_relaxation": {"source": "a calculated one from the Alexandria database", "space_group": "R3m", "cell": {"a": 5.086, "c": 25.147}, "sites": [["La", "3a", 0, 0, 0], ["La", "3a", 0, 0, 0.1279], ["La", "3a", 0, 0, 0.5133], ["Mn", "3a", 0, 0, 0.6357], ["Ni", "3a", 0, 0, 0.3165], ["Ni", "3a", 0, 0, 0.8175], ["Ni", "9b", 0.1672, 0.8328, 0.9035], ["Ni", "9b", 0.169, 0.831, 0.3977]]}}, "values": {"formation_energy_eV_per_atom": -0.234, "energy_above_hull_meV_per_atom": 46, "cohesive_energy_eV_per_atom": 4.59, "band_gap_eV": 0.0, "states_at_fermi_level_per_eV_per_atom": 0.54, "unenhanced_sommerfeld_coefficient_mJ_per_K2_per_mol_of_atoms": 1.28, "density_g_per_cm3": 8.51, "volume_Å3_per_atom": 15.3, "magnetic_order": "ferromagnetic", "kind_of_order_is_decided_in_this_method": true, "net_moment_μB_per_formula_unit": 5.15, "dimensions_of_bonding": 3, "is_polar": true, "nearest_neighbours_Å": {"Ni–Ni": 2.45, "Mn–Ni": 2.81, "La–Ni": 2.82}, "neighbours": {"La1": "12 Ni (3 at 2.82, 3 at 2.94 and 6 at 2.98 Å), 3 Mn at 3.03 Å and 1 La at 3.19 Å", "La2": "12 Ni (3 at 2.97, 6 at 2.98 and 3 at 3.10 Å) and 4 La (3 at 3.18 and 1 at 3.19 Å)", "La3": "12 Ni (6 at 2.91, 3 at 3.00 and 3 at 3.23 Å), 1 Mn at 3.04 Å and 3 La at 3.18 Å", "Mn": "12 Ni (3 at 2.81, 3 at 2.94 and 6 at 2.98 Å) and 4 La (3 at 3.03 and 1 at 3.04 Å)", "Ni1": "6 Ni (3 at 2.45 and 3 at 2.51 Å), 3 Mn at 2.94 Å and 3 La at 2.94 Å [icosahedron]", "Ni2": "6 Ni (3 at 2.60 and 3 at 2.61 Å) and 6 La (3 at 2.97 and 3 at 3.00 Å) [icosahedron]", "Ni3": "6 Ni at 2.45 to 2.61 Å, 4 La (1 at 2.82, 2 at 2.91 and 1 at 3.10 Å) and 2 Mn at 2.98 Å [icosahedron]", "Ni4": "6 Ni at 2.48 to 2.60 Å, 1 Mn at 2.81 Å and 5 La (4 at 2.98 and 1 at 3.23 Å) [icosahedron]"}, "lowest_mixture_of_other_formulas": [{"formula": "La7Ni16", "space_group": "I-42m", "share_of_atoms": 0.789, "formation_energy_eV_per_atom": -0.278, "structure_is_from": "the Materials Project"}, {"formula": "MnNi", "space_group": "Pm-3m", "share_of_atoms": 0.167, "formation_energy_eV_per_atom": -0.292, "structure_is_from": "the Materials Project"}, {"formula": "La2Ni7", "space_group": "P6_3/mmc", "share_of_atoms": 0.044, "formation_energy_eV_per_atom": -0.257, "structure_is_from": "the Materials Project"}], "energy_above_that_mixture_meV_per_atom": 46}, "notes_on_the_results": {"notes": ["The formation energy is relative to double hcp La, antiferromagnetic δ-Mn (lower in r²SCAN than its usual form) and ferromagnetic fcc Ni."]}, "run_times": {"relaxation_and_ground_state": ["The learned potential PET-OMat, first guess at the structure, which DFT may not use (12 atoms): 10 s on 4 vCPUs (Intel Xeon).", "r²SCAN single point, 3 runs (12 atoms, spin-polarised): from 21 s (49 k-points) to 25 s (256 k-points, light settings) on 4 vCPUs, summing to 70 s.", "r²SCAN single point, 7 runs (spin-polarised): from 20 s (12 atoms, 500 k-points) to 2.3 min (48 atoms, 64 k-points, light settings) on 16 vCPUs, summing to 7.7 min.", "r²SCAN relaxation (12 atoms, 242 k-points, spin-polarised, 5 steps): 30 s on 16 vCPUs (Intel Xeon).", "r²SCAN single point with band energies (12 atoms, 512 k-points, bands at 150 k-points, spin-polarised): 35 s on 16 vCPUs (AMD EPYC).", "Together these used 2.4 vCPU-hours."]}}